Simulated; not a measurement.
{"series": "Core levels after a step on amorphous SiO₂ with 4.1 OH per nm²: Si(nPr)L₃ binds at O–H and loses L as HL", "what_changes": "the ligand L", "about": "These values are gathered from the members' own records, and the series may have further members that aren't given here. A pair of members is compared in the methods that have both. The methods disagree on it if two put it in opposite orders, each by more than any stated margin, and it's otherwise too close to tell if one is within that margin. Signs are counted likewise. A percentage is null where the mean size is within the margin. Agreement between methods doesn't show that they're right.", "quantities": [{"quantity": "Si 2p3/2 binding energy from the clean face's vacuum level, in eV", "methods_and_checks": ["Plane-wave PAW DFT in VASP 6.6.1, as the difference of total energies with and without a core hole, corrected on a surface for the hole's periodic images. Each functional takes the same structure, which r²SCAN+rVV10 in our DFT code relaxed, mostly from a learned potential's proposal. Each element's binding energies are tied to one measured line, so the functionals' agreement on their size shows little, and it's their changes between members that test them. The runs have a frozen core, and on our test molecules r²SCAN's 2p shifts of Al, Si, P and S were on average 6 to 7% larger than all-electron PySCF's, by up to 0.6 eV, and some metals' were off by as large a share or more. A small shift whose initial- and final-state parts nearly cancel can be off by a larger one. A member with unlike atoms of an element gives the sort that its note names. Unless the quantity names an element, that atom can be of another element from one member to the next, as the one that binds comes first. Outside metals each face has its own zero, its vacuum level, so a change of binding energy between faces includes that of their potentials, and spectra wouldn't show it as it stands. Members can differ in their site and coverage, and their own records have the known errors."], "members": [{"member": "Cl", "note": "2p3/2 of Si in C3H7Cl2Si, bonded to C and 2 Cl, and to O of the surface; its sort is unchecked against measurements", "r²SCAN": 108.47, "HSE06": 108.54, "PBEsol": 108.28}, {"member": "OMe", "note": "2p3/2 of Si in C5H13O2Si, bonded to 2 O and C, and to O of the surface; its sort is unchecked against measurements", "r²SCAN": 108.1, "HSE06": 108.14, "PBEsol": 107.94}], "agreement": {"margin": 0.1, "all methods": {"on_each_member's_sign": {"agree": 2, "disagree": 0}, "on_each_pair's_order": {"agree": 1, "disagree": 0}}, "HSE06 against r²SCAN": {"on_each_member's_sign": {"agree": 2, "disagree": 0}, "on_each_pair's_order": {"agree": 1, "disagree": 0}, "mean_difference": 0.055, "mean_absolute_difference_as_percent_of_the_mean_size": 0.1, "mean_absolute_difference_in_changes_between_members_as_percent_of_their_mean_size": 8.1}, "PBEsol against r²SCAN": {"on_each_member's_sign": {"agree": 2, "disagree": 0}, "on_each_pair's_order": {"agree": 1, "disagree": 0}, "mean_difference": -0.175, "mean_absolute_difference_as_percent_of_the_mean_size": 0.2, "mean_absolute_difference_in_changes_between_members_as_percent_of_their_mean_size": 8.1}}}, {"quantity": "C 1s binding energy from the clean face's vacuum level, in eV", "methods_and_checks": ["Plane-wave PAW DFT in VASP 6.6.1, as the difference of total energies with and without a core hole, corrected on a surface for the hole's periodic images. Each functional takes the same structure, which r²SCAN+rVV10 in our DFT code relaxed, mostly from a learned potential's proposal. Each element's binding energies are tied to one measured line, so the functionals' agreement on their size shows little, and it's their changes between members that test them. The runs have a frozen core, and on our test molecules r²SCAN's 2p shifts of Al, Si, P and S were on average 6 to 7% larger than all-electron PySCF's, by up to 0.6 eV, and some metals' were off by as large a share or more. A small shift whose initial- and final-state parts nearly cancel can be off by a larger one. A member with unlike atoms of an element gives the sort that its note names. Unless the quantity names an element, that atom can be of another element from one member to the next, as the one that binds comes first. Outside metals each face has its own zero, its vacuum level, so a change of binding energy between faces includes that of their potentials, and spectra wouldn't show it as it stands. Members can differ in their site and coverage, and their own records have the known errors."], "members": [{"member": "Cl", "note": "1s of C in C3H7Cl2Si, bonded to 2 H, C and Si; its sort is unchecked against measurements", "r²SCAN": 290.08, "HSE06": 290.14, "PBEsol": 290.13}, {"member": "OMe", "note": "1s of C in C5H13O2Si, bonded to 3 H and O; its sort is unchecked against measurements", "r²SCAN": 292.52, "HSE06": 292.56, "PBEsol": 292.43}], "agreement": {"margin": 0.1, "all methods": {"on_each_member's_sign": {"agree": 2, "disagree": 0}, "on_each_pair's_order": {"agree": 1, "disagree": 0}}, "HSE06 against r²SCAN": {"on_each_member's_sign": {"agree": 2, "disagree": 0}, "on_each_pair's_order": {"agree": 1, "disagree": 0}, "mean_difference": 0.05, "mean_absolute_difference_as_percent_of_the_mean_size": 0.0, "mean_absolute_difference_in_changes_between_members_as_percent_of_their_mean_size": 0.8}, "PBEsol against r²SCAN": {"on_each_member's_sign": {"agree": 2, "disagree": 0}, "on_each_pair's_order": {"agree": 1, "disagree": 0}, "mean_difference": -0.02, "mean_absolute_difference_as_percent_of_the_mean_size": 0.0, "mean_absolute_difference_in_changes_between_members_as_percent_of_their_mean_size": 5.7}}}, {"quantity": "shift from the substrate's own line, of a surface atom that the species has changed, in eV", "methods_and_checks": ["Plane-wave PAW DFT in VASP 6.6.1, as the difference of total energies with and without a core hole, corrected on a surface for the hole's periodic images. Each functional takes the same structure, which r²SCAN+rVV10 in our DFT code relaxed, mostly from a learned potential's proposal. Each element's binding energies are tied to one measured line, so the functionals' agreement on their size shows little, and it's their changes between members that test them. The runs have a frozen core, and on our test molecules r²SCAN's 2p shifts of Al, Si, P and S were on average 6 to 7% larger than all-electron PySCF's, by up to 0.6 eV, and some metals' were off by as large a share or more. A small shift whose initial- and final-state parts nearly cancel can be off by a larger one. A member with unlike atoms of an element gives the sort that its note names. Unless the quantity names an element, that atom can be of another element from one member to the next, as the one that binds comes first. Outside metals each face has its own zero, its vacuum level, so a change of binding energy between faces includes that of their potentials, and spectra wouldn't show it as it stands. Members can differ in their site and coverage, and their own records have the known errors."], "members": [{"member": "Cl", "note": "1s of surface O bonded to Si, and to Si of the species; its sort is unchecked against measurements", "r²SCAN": 0.01, "HSE06": 0.0, "PBEsol": 0.02}, {"member": "OMe", "note": "1s of surface O bonded to Si, and to Si of the species; its sort is unchecked against measurements", "r²SCAN": 0.09, "HSE06": 0.07, "PBEsol": 0.11}], "agreement": {"margin": 0.1, "all methods": {"on_each_member's_sign": {"agree": 0, "disagree": 0, "too_close_to_tell": 2}, "on_each_pair's_order": {"agree": 0, "disagree": 0, "too_close_to_tell": 1}}, "HSE06 against r²SCAN": {"on_each_member's_sign": {"agree": 0, "disagree": 0, "too_close_to_tell": 2}, "on_each_pair's_order": {"agree": 0, "disagree": 0, "too_close_to_tell": 1}, "mean_difference": -0.015, "mean_absolute_difference_as_percent_of_the_mean_size": null, "mean_absolute_difference_in_changes_between_members_as_percent_of_their_mean_size": null}, "PBEsol against r²SCAN": {"on_each_member's_sign": {"agree": 0, "disagree": 0, "too_close_to_tell": 2}, "on_each_pair's_order": {"agree": 0, "disagree": 0, "too_close_to_tell": 1}, "mean_difference": 0.015, "mean_absolute_difference_as_percent_of_the_mean_size": null, "mean_absolute_difference_in_changes_between_members_as_percent_of_their_mean_size": null}}}]}